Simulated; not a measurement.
{"series": "Wet etching by HOCl, as an oxidant, with 3 further water molecules: Si(SiH₃)–SiH₃, with OH or F on the centre", "what_changes": "the number of F groups on the centre", "about": "These values are gathered from the members' own records, and the series may have further members that aren't given here. A pair of members is compared in the methods that have both. The methods disagree on it if two put it in opposite orders, each by more than any stated margin, and it's otherwise too close to tell if one is within that margin. Signs are counted likewise. A percentage is null where the mean size is within the margin. Agreement between methods doesn't show that they're right.", "quantities": [{"quantity": "the free-energy barrier at 25 °C, in kJ/mol, as the largest rise from the separate reactants, their complex or an intermediate", "methods_and_checks": ["Each cluster is a free molecule, whose name gives the bond that breaks after a dash, or as atoms 1 and 2 of its SMILES, and one step's rate isn't a film's etch rate. The functionals' values are def2-TZVPD single points by PySCF 2.15.1, in SMD water unless another continuum is named, on B3LYP-D4's structures, which a learned potential proposed, and with B3LYP-D4's vibrations. Any CCSD(T) is Psi4 1.11's DLPNO, with MP2's correction to the basis limit and ωB97M-V's solvation. The separate reactants are the cluster alone, and the etchant with its waters, each at 1 mol/L but for water, which is pure. Every method's barrier is along the path whose top is the lowest found by ωB97M-V, though it may start from a minimum beside that path, and every method's highest free energy is on that same path, which needn't be the lowest by the other methods. These calculations missed their check against measurements. ωB97M-V's barriers are 13 kJ/mol (17%) off on average for molecules in water, and order 49 of 53 clearly different pairs rightly, but its differences are about as far off as the measured ones are large. Against films' etch rates it's 27 kJ/mol (30%) off for Si, Ge and their compounds, and 44 (54%) too low for metals' oxides. It orders only 24 of 35 clear pairs of films rightly, and wrongly makes nitride faster than silica in dilute HF, and Ge slower than Si in H₂O₂.", "The products' complex is the lowest oxidised form that was found, which may lie further steps beyond the last saddle.", "The search sought only the transfer of the oxidant's O, and not of its Cl, which may be much faster."], "members": [{"member": "Si(SiH₃)(OH)₂–SiH₃", "note": "Oxidation in one step.", "ωB97M-V": 74.0, "PBE0-D3(BJ)": 67.3, "r²SCAN-D4": 54.1, "LC-ωPBE-D3(BJ)": 76.4, "CCSD(T)": 84.3, "ωB97M-V in C-PCM": 84.1}, {"member": "Si(SiH₃)F₂–SiH₃", "note": "Oxidation in several steps.", "ωB97M-V": 63.3, "PBE0-D3(BJ)": 48.4, "r²SCAN-D4": 24.2, "LC-ωPBE-D3(BJ)": 80.7, "CCSD(T)": 68.0, "ωB97M-V in C-PCM": 77.6}], "agreement": {"margin": 4.0, "all methods": {"on_each_member's_sign": {"agree": 2, "disagree": 0}, "on_each_pair's_order": {"agree": 0, "disagree": 1}}, "PBE0-D3(BJ) against ωB97M-V": {"on_each_member's_sign": {"agree": 2, "disagree": 0}, "on_each_pair's_order": {"agree": 1, "disagree": 0}, "mean_difference": -10.8, "mean_absolute_difference_as_percent_of_the_mean_size": 15.7, "mean_absolute_difference_in_changes_between_members_as_percent_of_their_mean_size": 76.6}, "r²SCAN-D4 against ωB97M-V": {"on_each_member's_sign": {"agree": 2, "disagree": 0}, "on_each_pair's_order": {"agree": 1, "disagree": 0}, "mean_difference": -29.5, "mean_absolute_difference_as_percent_of_the_mean_size": 43.0, "mean_absolute_difference_in_changes_between_members_as_percent_of_their_mean_size": 179.4}, "LC-ωPBE-D3(BJ) against ωB97M-V": {"on_each_member's_sign": {"agree": 2, "disagree": 0}, "on_each_pair's_order": {"agree": 0, "disagree": 1}, "mean_difference": 9.9, "mean_absolute_difference_as_percent_of_the_mean_size": 14.4, "mean_absolute_difference_in_changes_between_members_as_percent_of_their_mean_size": 140.2}, "CCSD(T) against ωB97M-V": {"on_each_member's_sign": {"agree": 2, "disagree": 0}, "on_each_pair's_order": {"agree": 1, "disagree": 0}, "mean_difference": 7.5, "mean_absolute_difference_as_percent_of_the_mean_size": 10.9, "mean_absolute_difference_in_changes_between_members_as_percent_of_their_mean_size": 52.3}, "ωB97M-V in C-PCM against ωB97M-V": {"on_each_member's_sign": {"agree": 2, "disagree": 0}, "on_each_pair's_order": {"agree": 1, "disagree": 0}, "mean_difference": 12.2, "mean_absolute_difference_as_percent_of_the_mean_size": 17.8, "mean_absolute_difference_in_changes_between_members_as_percent_of_their_mean_size": 39.3}}}, {"quantity": "the path's highest free energy above the separate reactants at 25 °C, in kJ/mol", "methods_and_checks": ["Each cluster is a free molecule, whose name gives the bond that breaks after a dash, or as atoms 1 and 2 of its SMILES, and one step's rate isn't a film's etch rate. The functionals' values are def2-TZVPD single points by PySCF 2.15.1, in SMD water unless another continuum is named, on B3LYP-D4's structures, which a learned potential proposed, and with B3LYP-D4's vibrations. Any CCSD(T) is Psi4 1.11's DLPNO, with MP2's correction to the basis limit and ωB97M-V's solvation. The separate reactants are the cluster alone, and the etchant with its waters, each at 1 mol/L but for water, which is pure. Every method's barrier is along the path whose top is the lowest found by ωB97M-V, though it may start from a minimum beside that path, and every method's highest free energy is on that same path, which needn't be the lowest by the other methods. These calculations missed their check against measurements. ωB97M-V's barriers are 13 kJ/mol (17%) off on average for molecules in water, and order 49 of 53 clearly different pairs rightly, but its differences are about as far off as the measured ones are large. Against films' etch rates it's 27 kJ/mol (30%) off for Si, Ge and their compounds, and 44 (54%) too low for metals' oxides. It orders only 24 of 35 clear pairs of films rightly, and wrongly makes nitride faster than silica in dilute HF, and Ge slower than Si in H₂O₂.", "The products' complex is the lowest oxidised form that was found, which may lie further steps beyond the last saddle.", "The search sought only the transfer of the oxidant's O, and not of its Cl, which may be much faster."], "members": [{"member": "Si(SiH₃)(OH)₂–SiH₃", "ωB97M-V": 74.0, "PBE0-D3(BJ)": 67.3, "r²SCAN-D4": 54.1, "LC-ωPBE-D3(BJ)": 76.4, "CCSD(T)": 84.3, "ωB97M-V in C-PCM": 84.1}, {"member": "Si(SiH₃)F₂–SiH₃", "ωB97M-V": 63.3, "PBE0-D3(BJ)": 48.4, "r²SCAN-D4": 24.2, "LC-ωPBE-D3(BJ)": 80.7, "CCSD(T)": 68.0, "ωB97M-V in C-PCM": 77.6}], "agreement": {"margin": 4.0, "all methods": {"on_each_member's_sign": {"agree": 2, "disagree": 0}, "on_each_pair's_order": {"agree": 0, "disagree": 1}}, "PBE0-D3(BJ) against ωB97M-V": {"on_each_member's_sign": {"agree": 2, "disagree": 0}, "on_each_pair's_order": {"agree": 1, "disagree": 0}, "mean_difference": -10.8, "mean_absolute_difference_as_percent_of_the_mean_size": 15.7, "mean_absolute_difference_in_changes_between_members_as_percent_of_their_mean_size": 76.6}, "r²SCAN-D4 against ωB97M-V": {"on_each_member's_sign": {"agree": 2, "disagree": 0}, "on_each_pair's_order": {"agree": 1, "disagree": 0}, "mean_difference": -29.5, "mean_absolute_difference_as_percent_of_the_mean_size": 43.0, "mean_absolute_difference_in_changes_between_members_as_percent_of_their_mean_size": 179.4}, "LC-ωPBE-D3(BJ) against ωB97M-V": {"on_each_member's_sign": {"agree": 2, "disagree": 0}, "on_each_pair's_order": {"agree": 0, "disagree": 1}, "mean_difference": 9.9, "mean_absolute_difference_as_percent_of_the_mean_size": 14.4, "mean_absolute_difference_in_changes_between_members_as_percent_of_their_mean_size": 140.2}, "CCSD(T) against ωB97M-V": {"on_each_member's_sign": {"agree": 2, "disagree": 0}, "on_each_pair's_order": {"agree": 1, "disagree": 0}, "mean_difference": 7.5, "mean_absolute_difference_as_percent_of_the_mean_size": 10.9, "mean_absolute_difference_in_changes_between_members_as_percent_of_their_mean_size": 52.3}, "ωB97M-V in C-PCM against ωB97M-V": {"on_each_member's_sign": {"agree": 2, "disagree": 0}, "on_each_pair's_order": {"agree": 1, "disagree": 0}, "mean_difference": 12.2, "mean_absolute_difference_as_percent_of_the_mean_size": 17.8, "mean_absolute_difference_in_changes_between_members_as_percent_of_their_mean_size": 39.3}}}, {"quantity": "the free energy of the whole reaction with the neutral reagent, between separate molecules with no explicit water at 25 °C, in kJ/mol", "methods_and_checks": ["Each cluster is a free molecule, whose name gives the bond that breaks after a dash, or as atoms 1 and 2 of its SMILES, and one step's rate isn't a film's etch rate. The functionals' values are def2-TZVPD single points by PySCF 2.15.1, in SMD water unless another continuum is named, on B3LYP-D4's structures, which a learned potential proposed, and with B3LYP-D4's vibrations. Any CCSD(T) is Psi4 1.11's DLPNO, with MP2's correction to the basis limit and ωB97M-V's solvation. The separate reactants are the cluster alone, and the etchant with its waters, each at 1 mol/L but for water, which is pure.", "Against eight measured equilibria, ωB97M-V's net reactions are 28 kJ/mol (109%) too favourable for the four in which HF replaces a borate's OH, and 6 (47%) off on average for the rest."], "members": [{"member": "Si(SiH₃)(OH)₂–SiH₃", "ωB97M-V": -461.3, "PBE0-D3(BJ)": -435.6, "r²SCAN-D4": -453.2, "LC-ωPBE-D3(BJ)": -453.5, "CCSD(T)": -465.5, "ωB97M-V in C-PCM": -466.6}, {"member": "Si(SiH₃)F₂–SiH₃", "ωB97M-V": -464.9, "PBE0-D3(BJ)": -440.1, "r²SCAN-D4": -457.3, "LC-ωPBE-D3(BJ)": -458.1, "CCSD(T)": -470.2, "ωB97M-V in C-PCM": -470.3}], "agreement": {"margin": 4.0, "all methods": {"on_each_member's_sign": {"agree": 2, "disagree": 0}, "on_each_pair's_order": {"agree": 0, "disagree": 0, "too_close_to_tell": 1}}, "PBE0-D3(BJ) against ωB97M-V": {"on_each_member's_sign": {"agree": 2, "disagree": 0}, "on_each_pair's_order": {"agree": 0, "disagree": 0, "too_close_to_tell": 1}, "mean_difference": 25.2, "mean_absolute_difference_as_percent_of_the_mean_size": 5.5, "mean_absolute_difference_in_changes_between_members_as_percent_of_their_mean_size": null}, "r²SCAN-D4 against ωB97M-V": {"on_each_member's_sign": {"agree": 2, "disagree": 0}, "on_each_pair's_order": {"agree": 0, "disagree": 0, "too_close_to_tell": 1}, "mean_difference": 7.85, "mean_absolute_difference_as_percent_of_the_mean_size": 1.7, "mean_absolute_difference_in_changes_between_members_as_percent_of_their_mean_size": null}, "LC-ωPBE-D3(BJ) against ωB97M-V": {"on_each_member's_sign": {"agree": 2, "disagree": 0}, "on_each_pair's_order": {"agree": 0, "disagree": 0, "too_close_to_tell": 1}, "mean_difference": 7.3, "mean_absolute_difference_as_percent_of_the_mean_size": 1.6, "mean_absolute_difference_in_changes_between_members_as_percent_of_their_mean_size": null}, "CCSD(T) against ωB97M-V": {"on_each_member's_sign": {"agree": 2, "disagree": 0}, "on_each_pair's_order": {"agree": 0, "disagree": 0, "too_close_to_tell": 1}, "mean_difference": -4.75, "mean_absolute_difference_as_percent_of_the_mean_size": 1.0, "mean_absolute_difference_in_changes_between_members_as_percent_of_their_mean_size": null}, "ωB97M-V in C-PCM against ωB97M-V": {"on_each_member's_sign": {"agree": 2, "disagree": 0}, "on_each_pair's_order": {"agree": 0, "disagree": 0, "too_close_to_tell": 1}, "mean_difference": -5.35, "mean_absolute_difference_as_percent_of_the_mean_size": 1.2, "mean_absolute_difference_in_changes_between_members_as_percent_of_their_mean_size": null}}}]}